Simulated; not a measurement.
{"material": "Zn(0001) on W₂C(111) (ζ-Fe₂N structure)", "family": "metal films on conducting carbides and nitrides", "design": {"metal": "Zn(0001)", "substrate": "W2C(111)"}, "interface": "Zn(0001) on W₂C(111) (ζ-Fe₂N structure)", "metal_structure": "hcp", "model": "A clean film on a clean face, at 0 K. It is strained to a common cell with at least six of its atoms to a layer, and never to a smaller one or a multiple of that, even where the two lattices match, so it usually meets the face at many different sites. The work of adhesion is the work to part them, or twice the metal's surface energy if that is less. The contact angle follows from it by the Young–Dupré equation.", "method": "r²SCAN+rVV10 with PAW at 450 eV, in the DFT code. The learned potential PET-MAD searched for the face's reconstruction and the film's placing, and DFT relaxed the lowest that it found, with the ceramic's lower half held and the film's outer layers rigid. There is no dipole correction. Each material's crystal and surface energy, and an insulator's band edges, were calculated once beforehand, and aren't among this design's timed runs.", "check_against_measurements": {"summary": "The work of adhesion was compared with published wetting, mostly read at second hand (Samsonov 1980, Xiao 1996, Nicholas 1998, Frage 2002, and others). Nearly all is of liquid drops, whose works were divided by 0.78, the median ratio of the liquids' measured tensions to the calculated surface energies. Only six pairs on these crystals were scored, too few for a verdict. Changes between Ag, Cu, Co and Ni on TiN were 0.89 J/m² off, against 1.68 for predicting none. The one change of substrate was 2.7 J/m² off, against a single doubtful angle for Co on ZrN, so the least change is supported only for a change of metal. On TiN and TiC, Ag, Cu, Co and Sn came out 0.5 to 1.2 J/m² too high. Pairs that reacted in the laboratory or were disputed were left out, though some are allowed here, such as Co on TiC. The angle was not scored, and the height is unchecked. Those six are all on the rock salt structure. Two that were found later, Cu on Mo₂C and Ag on Ti₂SnC, were missed by 0.1 and 0.2 J/m². The second was calculated to wet fully, so its value is just twice silver's surface energy. The other structures are unchecked, as are films of Sb, Bi and compounds.", "properties": {"work of adhesion": {"bar": "missed, with an error in a change of 1.30 J/m² where at most 0.45 was allowed, on 4 independent changes where 8 were needed", "least_change_taken_as_resolved": "1.5 J/m²"}}}, "caution": "Some of these results are doubtful; see the notes after them.", "work_of_adhesion_J_per_m2": 1.15, "work_to_part_J_per_m2": 2.46, "work_to_part_before_sides_relax_J_per_m2": 3.95, "work_to_part_by_PET_MAD_J_per_m2": 2.32, "given_back_as_sides_relax_J_per_m2": {"film": 1.19, "ceramic": 0.3}, "contact_angle_degrees": 0, "metal_surface_energy_J_per_m2": 0.58, "ceramic_surface_energy_mean_of_both_faces_J_per_m2": 3.06, "first_layer_above_highest_ceramic_atom_angstrom": 1.56, "first_layer_to_nearest_ceramic_atom": {"Zn–W": {"least_angstrom": 2.56, "mean_angstrom": 2.79, "film_atoms": 17, "film_atoms_near_the_least": 15, "near_means_within_angstrom": 0.35}, "Zn–C": {"least_angstrom": 2.12, "mean_angstrom": 3.09, "film_atoms": 17, "film_atoms_near_the_least": 5, "near_means_within_angstrom": 0.35}}, "in_the_top_angstrom_of_a_cell_of_the_bare_face": "3 W and 3 C", "area_angstrom2": 98.1, "film_principal_strains": [0.0134, -0.04], "angle_as_laid_between_film_shortest_in_plane_bond_and_face_shortest_repeat_degrees": 18.1, "k_mesh": [4, 2, 1], "crystals": ["W₂C is indexed in Pbcn, with a = 4.710 Å, b = 6.064 Å, c = 5.195 Å, as DFT relaxed it. It started from the Materials Project's entry mp-2034, which PET-MAD relaxed first."], "structure_relaxed_by_PET_MAD": {"cell_angstrom": [[7.013, 0.0, 0.0], [0.685, 13.993, 0.0], [0.0, 0.0, 28.465]], "elements": ["W", "W", "W", "W", "C", "C", "C", "C", "W", "W", "W", "W", "C", "C", "C", "C", "W", "W", "W", "W", "W", "W", "W", "W", "W", "W", "W", "W", "C", "C", "C", "C", "W", "W", "W", "W", "C", "C", "C", "C", "W", "W", "W", "W", "W", "W", "W", "W", "W", "W", "W", "W", "C", "C", "C", "C", "W", "W", "W", "W", "C", "C", "C", "C", "W", "W", "W", "W", "W", "W", "W", "W", "Zn", "Zn", "Zn", "Zn", "Zn", "Zn", "Zn", "Zn", "Zn", "Zn", "Zn", "Zn", "Zn", "Zn", "Zn", "Zn", "Zn", "Zn", "Zn", "Zn", "Zn", "Zn", "Zn", "Zn", "Zn", "Zn", "Zn", "Zn", "Zn", "Zn", "Zn", "Zn", "Zn", "Zn", "Zn", "Zn", "Zn", "Zn", "Zn", "Zn", "Zn", "Zn", "Zn", "Zn", "Zn", "Zn", "Zn", "Zn", "Zn", "Zn", "Zn", "Zn", "Zn", "Zn", "Zn", "Zn", "Zn", "Zn", "Zn", "Zn", "Zn", "Zn", "Zn", "Zn", "Zn", "Zn", "Zn", "Zn"], "positions_angstrom": [[0.336, 6.706, 5.623], [4.184, 13.702, 5.623], [2.642, 4.711, 5.773], [6.491, 11.707, 5.773], [2.204, 1.266, 5.622], [6.052, 8.263, 5.622], [0.563, 4.571, 5.5], [4.412, 11.567, 5.5], [5.583, 4.457, 6.158], [2.419, 11.454, 6.158], [0.819, 2.601, 6.373], [4.668, 9.598, 6.373], [4.114, 6.001, 6.308], [0.95, 12.998, 6.308], [5.733, 2.38, 6.342], [2.569, 9.376, 6.342], [3.662, 2.369, 6.717], [0.498, 9.366, 6.717], [5.795, 0.372, 6.924], [2.631, 7.369, 6.924], [1.677, 0.063, 7.44], [5.526, 7.06, 7.44], [0.806, 5.139, 7.73], [4.655, 12.136, 7.73], [3.631, 4.931, 8.267], [7.48, 11.927, 8.267], [5.86, 3.022, 8.517], [2.696, 10.019, 8.517], [3.779, 2.855, 8.732], [0.615, 9.852, 8.732], [2.195, 6.405, 8.719], [6.044, 13.402, 8.719], [1.697, 2.727, 8.983], [5.546, 9.723, 8.983], [3.946, 0.824, 9.302], [0.782, 7.821, 9.302], [0.277, 4.201, 9.532], [4.126, 11.198, 9.532], [1.859, 0.703, 9.532], [5.708, 7.7, 9.532], [6.785, 0.563, 9.747], [3.618, 7.561, 9.761], [5.819, 5.642, 10.055], [2.659, 12.637, 10.04], [1.752, 5.313, 10.501], [5.607, 12.302, 10.507], [3.95, 3.525, 10.74], [0.763, 10.521, 10.748], [6.788, 3.17, 11.264], [3.611, 10.162, 11.262], [2.035, 1.289, 11.566], [5.86, 8.319, 11.559], [6.956, 1.091, 11.786], [3.771, 8.088, 11.82], [6.994, 3.832, 13.442], [3.821, 10.833, 13.396], [4.844, 0.928, 11.962], [1.649, 7.944, 11.992], [3.951, 5.993, 12.163], [0.789, 12.997, 12.176], [3.484, 2.405, 12.538], [7.317, 9.431, 12.572], [1.838, 5.941, 12.57], [5.709, 12.926, 12.603], [6.765, 5.719, 12.604], [3.63, 12.727, 12.56], [2.029, 3.882, 12.964], [5.861, 10.872, 13.034], [4.922, 3.577, 13.403], [1.743, 10.664, 13.406], [7.056, 1.789, 13.74], [3.818, 8.799, 13.786], [2.718, 1.472, 14.376], [0.532, 1.166, 16.222], [5.625, -0.436, 14.589], [3.54, 4.047, 15.57], [1.013, 3.608, 15.566], [5.03, 1.895, 15.682], [4.964, 6.057, 14.676], [2.382, 6.381, 14.576], [7.178, 6.412, 15.939], [3.845, 7.774, 16.235], [1.62, 8.741, 15.371], [6.428, 8.14, 14.226], [5.216, 9.862, 15.849], [2.825, 11.152, 15.906], [0.217, 11.249, 15.586], [4.069, 13.563, 15.897], [1.875, 13.237, 14.629], [4.182, 3.326, 18.044], [1.707, 2.524, 18.204], [6.138, 1.569, 18.325], [4.816, 5.711, 17.337], [2.099, 5.024, 17.442], [6.657, 4.09, 18.098], [5.31, 8.158, 18.319], [2.749, 7.26, 18.418], [0.242, 6.534, 18.44], [5.851, 10.716, 18.221], [3.244, 9.776, 18.143], [0.681, 8.987, 17.712], [6.359, 13.148, 17.242], [3.854, 12.278, 18.103], [1.262, 11.491, 18.238], [3.691, 0.805, 18.193], [1.863, 13.942, 18.298], [3.161, 2.186, 20.595], [0.645, 1.363, 20.595], [5.143, 0.54, 20.595], [3.694, 4.655, 20.595], [1.179, 3.832, 20.595], [5.676, 3.009, 20.595], [4.228, 7.125, 20.595], [1.712, 6.302, 20.595], [6.209, 5.478, 20.595], [4.761, 9.594, 20.595], [2.246, 8.771, 20.595], [6.743, 7.948, 20.595], [5.294, 12.064, 20.595], [2.779, 11.24, 20.595], [0.264, 10.417, 20.595], [3.312, 13.71, 20.595], [0.797, 12.887, 20.595], [4.177, 3.283, 22.965], [1.662, 2.46, 22.965], [6.159, 1.637, 22.965], [4.71, 5.753, 22.965], [2.195, 4.93, 22.965], [6.692, 4.106, 22.965], [5.244, 8.222, 22.965], [2.728, 7.399, 22.965], [0.213, 6.576, 22.965], [5.777, 10.692, 22.965], [3.262, 9.868, 22.965], [0.746, 9.045, 22.965], [6.31, 13.161, 22.965], [3.795, 12.338, 22.965], [1.28, 11.515, 22.965], [3.644, 0.814, 22.965], [1.813, 13.984, 22.965]]}, "structure_relaxed_by_DFT": {"cell_angstrom": [[7.013, 0.0, 0.0], [0.685, 13.993, 0.0], [0.0, 0.0, 28.465]], "elements": ["W", "W", "W", "W", "C", "C", "C", "C", "W", "W", "W", "W", "C", "C", "C", "C", "W", "W", "W", "W", "W", "W", "W", "W", "W", "W", "W", "W", "C", "C", "C", "C", "W", "W", "W", "W", "C", "C", "C", "C", "W", "W", "W", "W", "W", "W", "W", "W", "W", "W", "W", "W", "C", "C", "C", "C", "W", "W", "W", "W", "C", "C", "C", "C", "W", "W", "W", "W", "W", "W", "W", "W", "Zn", "Zn", "Zn", "Zn", "Zn", "Zn", "Zn", "Zn", "Zn", "Zn", "Zn", "Zn", "Zn", "Zn", "Zn", "Zn", "Zn", "Zn", "Zn", "Zn", "Zn", "Zn", "Zn", "Zn", "Zn", "Zn", "Zn", "Zn", "Zn", "Zn", "Zn", "Zn", "Zn", "Zn", "Zn", "Zn", "Zn", "Zn", "Zn", "Zn", "Zn", "Zn", "Zn", "Zn", "Zn", "Zn", "Zn", "Zn", "Zn", "Zn", "Zn", "Zn", "Zn", "Zn", "Zn", "Zn", "Zn", "Zn", "Zn", "Zn", "Zn", "Zn", "Zn", "Zn", "Zn", "Zn", "Zn", "Zn"], "positions_angstrom": [[0.336, 6.706, 5.623], [4.184, 13.702, 5.623], [2.642, 4.711, 5.773], [6.491, 11.707, 5.773], [2.204, 1.266, 5.622], [6.052, 8.263, 5.622], [0.563, 4.571, 5.5], [4.412, 11.567, 5.5], [5.583, 4.457, 6.158], [2.419, 11.454, 6.158], [0.819, 2.601, 6.373], [4.668, 9.598, 6.373], [4.114, 6.001, 6.308], [0.95, 12.998, 6.308], [5.733, 2.38, 6.342], [2.569, 9.376, 6.342], [3.662, 2.369, 6.717], [0.498, 9.366, 6.717], [5.795, 0.372, 6.924], [2.631, 7.369, 6.924], [1.677, 0.063, 7.44], [5.526, 7.06, 7.44], [0.806, 5.139, 7.73], [4.655, 12.136, 7.73], [3.631, 4.931, 8.267], [7.48, 11.927, 8.267], [5.86, 3.022, 8.517], [2.696, 10.019, 8.517], [3.779, 2.855, 8.732], [0.615, 9.852, 8.732], [2.195, 6.405, 8.719], [6.044, 13.402, 8.719], [1.697, 2.727, 8.983], [5.546, 9.723, 8.983], [3.946, 0.824, 9.302], [0.782, 7.821, 9.302], [0.277, 4.201, 9.532], [4.126, 11.198, 9.532], [1.859, 0.703, 9.532], [5.708, 7.7, 9.532], [6.781, 0.574, 9.738], [3.615, 7.569, 9.743], [5.838, 5.641, 10.066], [2.674, 12.636, 10.06], [1.763, 5.315, 10.494], [5.616, 12.307, 10.498], [3.965, 3.543, 10.731], [0.78, 10.55, 10.742], [6.804, 3.178, 11.276], [3.624, 10.177, 11.274], [2.012, 1.283, 11.569], [5.846, 8.302, 11.557], [6.949, 1.113, 11.797], [3.77, 8.116, 11.799], [6.96, 3.861, 13.418], [3.769, 10.826, 13.378], [4.844, 0.967, 11.932], [1.655, 7.985, 11.921], [3.942, 6.035, 12.17], [0.77, 13.026, 12.171], [3.467, 2.434, 12.523], [7.298, 9.452, 12.546], [1.829, 5.99, 12.535], [5.678, 12.967, 12.573], [6.746, 5.742, 12.578], [3.593, 12.714, 12.555], [2.013, 3.915, 12.939], [5.837, 10.898, 13.011], [4.878, 3.612, 13.409], [1.68, 10.64, 13.454], [7.078, 1.841, 13.764], [3.844, 8.8, 13.769], [2.721, 1.595, 14.438], [0.52, 1.244, 16.211], [5.64, -0.412, 14.548], [3.559, 4.133, 15.565], [0.998, 3.724, 15.562], [5.001, 1.874, 15.663], [5.003, 6.112, 14.638], [2.414, 6.445, 14.522], [7.244, 6.4, 15.839], [3.961, 7.785, 16.18], [1.674, 8.787, 15.511], [6.488, 8.265, 14.265], [5.092, 10.029, 15.809], [2.711, 11.331, 15.922], [0.148, 11.306, 15.586], [4.114, 13.5, 15.757], [1.88, 13.335, 14.573], [4.187, 3.338, 18.035], [1.709, 2.498, 18.196], [6.096, 1.579, 18.252], [4.876, 5.704, 17.262], [2.132, 4.953, 17.528], [6.676, 4.058, 18.03], [5.292, 8.16, 18.279], [2.744, 7.256, 18.31], [0.216, 6.5, 18.328], [5.846, 10.721, 18.122], [3.258, 9.781, 18.001], [0.733, 8.963, 17.941], [6.343, 13.207, 17.219], [3.854, 12.301, 18.06], [1.236, 11.502, 18.165], [3.673, 0.813, 18.057], [1.836, 13.944, 18.225], [3.15, 2.177, 20.469], [0.635, 1.354, 20.469], [5.132, 0.531, 20.469], [3.684, 4.646, 20.469], [1.168, 3.823, 20.469], [5.666, 3.0, 20.469], [4.217, 7.116, 20.469], [1.702, 6.293, 20.469], [6.199, 5.47, 20.469], [4.75, 9.585, 20.469], [2.235, 8.762, 20.469], [6.732, 7.939, 20.469], [5.284, 12.055, 20.469], [2.768, 11.232, 20.469], [0.253, 10.408, 20.469], [3.302, 13.701, 20.469], [0.786, 12.878, 20.469], [4.166, 3.274, 22.84], [1.651, 2.451, 22.84], [6.148, 1.628, 22.84], [4.7, 5.744, 22.84], [2.184, 4.921, 22.84], [6.682, 4.098, 22.84], [5.233, 8.213, 22.84], [2.718, 7.39, 22.84], [0.202, 6.567, 22.84], [5.766, 10.683, 22.84], [3.251, 9.86, 22.84], [0.736, 9.036, 22.84], [6.3, 13.152, 22.84], [3.784, 12.329, 22.84], [1.269, 11.506, 22.84], [3.633, 0.805, 22.84], [1.802, 13.975, 22.84]]}, "work_of_adhesion_is_capped": "The calculated work to part is larger than the metal's own work of cohesion, so the work of adhesion is the latter. The work to part is the interface's, and a margin of under about 0.1 J/m² doesn't settle which would break first.", "notes_on_the_results": {"warnings": ["The first layer's atoms have moved sideways against one another by 1.0 Å in rms, so that layer has turned or rearranged under the rest of the film, and the results are for that structure. In PET-MAD this placing takes 2.32 J/m² to part, against a median of 2.27 for all 16.", "The first layer has been pulled out of shape. For 3 of its 17 Zn, the nearest atom of the film's other layers is 3.68 to 3.95 Å away, against 2.78 Å as it was laid. Parting the film just behind that layer wasn't calculated.", "The ceramic's top, from which the height is taken, is at its highest W, and 0.21 Å above the bare face's. Of the atoms in its outer 1 Å, 5 of 7 W have risen by 0.15 to 0.21 Å and 5 of 6 C have sunk by 0.10 to 0.17 Å. The rest have kept their heights within 0.1 Å.", "Relaxed from where they part, the two sides would give 2.97 J/m². The work to part is less, since a side lies lower when it's relaxed as it was first made.", "In every placing that PET-MAD tried, some atom left its layer, so this interface is not abrupt."]}, "run_times": ["search of a film's placings with PET-MAD (140 atoms): 199 s on 16 vCPUs (AMD EPYC).", "r²SCAN+rVV10 relaxation of a slab, 6 runs (68 to 140 atoms): 109 to 1,344 s each on 16 vCPUs (AMD EPYC, Intel Xeon)."]}